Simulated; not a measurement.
{"formula": "LaY7O12", "space_group": "I2_12_12_1", "property": "electric field gradients and quadrupole couplings", "method": {"name": "r²SCAN", "program": "dft", "known_error": "In our tests on 74 crystals, 83 quadrupole couplings of various elements lay typically 10% from the measured ones, and within 25% four times in five, though small ones can be far off."}, "notes": ["The gradients are for atoms at rest. Vzz is the tensor's principal value of largest size. A coupling is the size of eQVzz/h, for the isotope's tabulated quadrupole moment Q (Stone, IAEA, INDC(NDS)-0833, 2021). A site's number counts its element's sites in the structure's order.", "The remaining notes are on the crystal's structure and ground state.", "The gap in r²SCAN is typically 20 to 30% too narrow, by our tests."], "caution": "Some of these results are doubtful; see the notes after them.", "values": {"sites": {"La": {"Vzz_1e21_V_per_m2": -17.0, "asymmetry": 0.71, "Vzz_axis": "at 45° to its shortest bond (to O)", "isotope": "139La", "quadrupole_coupling_size_MHz": 84.7, "highest_NQR_line_MHz": 17.2}, "Y1": {"Vzz_1e21_V_per_m2": -7.32, "asymmetry": 0.41}, "Y2": {"Vzz_1e21_V_per_m2": -7.56, "asymmetry": 0.46}, "Y3": {"Vzz_1e21_V_per_m2": 5.08, "asymmetry": 0.84}, "Y4": {"Vzz_1e21_V_per_m2": -5.07, "asymmetry": 0.38}, "Y5": {"Vzz_1e21_V_per_m2": -6.02, "asymmetry": 0.26}, "Y6": {"Vzz_1e21_V_per_m2": 12.1, "asymmetry": 0.28}, "O1": {"Vzz_1e21_V_per_m2": 1.44, "asymmetry": 0.54, "isotope": "17O", "quadrupole_coupling_size_MHz": 0.888, "highest_NQR_line_MHz": 0.253}, "O2": {"Vzz_1e21_V_per_m2": -1.56, "asymmetry": 0.8, "isotope": "17O", "quadrupole_coupling_size_MHz": 0.965, "highest_NQR_line_MHz": 0.264}, "O3": {"Vzz_1e21_V_per_m2": 1.13, "asymmetry": 0.9, "isotope": "17O", "quadrupole_coupling_size_MHz": 0.702, "highest_NQR_line_MHz": 0.189}, "O4": {"Vzz_1e21_V_per_m2": 1.17, "asymmetry": 0.52, "isotope": "17O", "quadrupole_coupling_size_MHz": 0.726, "highest_NQR_line_MHz": 0.208}, "O5": {"Vzz_1e21_V_per_m2": 1.64, "asymmetry": 0.6, "isotope": "17O", "quadrupole_coupling_size_MHz": 1.02, "highest_NQR_line_MHz": 0.288}, "O6": {"Vzz_1e21_V_per_m2": 2.01, "asymmetry": 0.86, "isotope": "17O", "quadrupole_coupling_size_MHz": 1.24, "highest_NQR_line_MHz": 0.337}}}, "structure": {"cell": {"a": 10.697, "b": 10.707, "c": 10.721}, "sites": [["La", "4c", 0, 0.25, 0.2214], ["Y", "4a", 0.2852, 0, 0.25], ["Y", "4a", 0.7786, 0, 0.25], ["Y", "4b", 0.25, 0.214, 0], ["Y", "4b", 0.25, 0.7178, 0], ["Y", "4c", 0, 0.25, 0.7172], ["Y", "8d", 0.0025, 0.4989, 0.9955], ["O", "8d", 0.0977, 0.141, 0.869], ["O", "8d", 0.104, 0.3658, 0.3765], ["O", "8d", 0.1289, 0.4001, 0.6432], ["O", "8d", 0.1335, 0.0897, 0.134], ["O", "8d", 0.1394, 0.1305, 0.5988], ["O", "8d", 0.146, 0.3711, 0.0971]], "relaxed_in": "r²SCAN", "starting_structure": "a guess, made by putting other elements into another crystal's structure, and relaxing or resizing it with learned potentials"}, "ground_state": {"method": "r²SCAN", "program": "dft", "energy_above_hull_meV_per_atom": 13, "magnetic_order": "none"}, "notes_on_the_results": {"notes": ["Where the asymmetry is near 1, Vzz's sign and axis say little."]}, "run_times": {"this_property": ["r²SCAN single point with electric field gradients (40 atoms, 72 k-points): 20 s on 16 vCPUs (AMD EPYC)."]}}